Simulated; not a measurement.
{"formula": "CoIn2Sn", "space_group": "Cmcm", "property": "relaxed structure and formation energy", "method": {"name": "r²SCAN", "program": "dft", "known_error": "On magnetic metals in our tests, it missed measured formation enthalpies by 0.08 eV per atom and volumes by 2% on average. Its competing phases and elements may have used any of our builds. Put on one zero, their energies agreed within 0.13 meV per atom in nine of ten, but about one magnetic run in fifty ended in another state."}, "notes": ["A learned potential took the relaxation's first steps, and DFT finished it. No distortion of lower symmetry was looked for, except any that an order of spins or orbitals brings, so the crystal may be unstable against one.", "The values with spin–orbit coupling rest on a further run, with no atom moved and the spins started along c. All the others leave it out.", "The hull is built from a list of measured and predicted phases of these elements, in the same method. Most of those were relaxed by a learned potential and then loosely by DFT, which in a few left the potential's cell as it was.", "In our tests the cohesive energies of 22 transition metals missed by 0.4 eV per atom on average, and a compound carries its elements' errors in proportion.", "The states at the Fermi level are averaged over about 0.1 eV.", "Our list of phases has no other structure of this formula, so none was compared.", "r²SCAN puts the magnetic metals Cr, Fe and Co too low in energy beside many of their compounds, so one that has been made can seem unstable, most of all where that element is among its competing phases. In our tests, the formation energies of CoSb, Co₂P, Zr₂Co, HfCo₂, FeGe, FeSi and Cr₃Si lay about 0.1 to 0.2 eV per atom above measured ones, but those of Pt's alloys with Cr or Fe (CrPt₃, FePt, FePt₃ and Fe₃Pt) lay about as far below. r²SCAN puts grey tin, the reference for Sn, about 0.1 eV per atom too far below white tin, the metal (against the real difference in Mehl et al., arXiv:2010.07168). So a metal's formation energy can be about 0.1 eV too high for each Sn atom, as our fit to measured intermetallics also finds, with a wide scatter. That changes its energy above the hull only where elemental Sn is a competing phase.", "r²SCAN can give a metal moments that are too large, or that the real one lacks, and can choose the wrong order."], "caution": "Some of these results are doubtful; see the notes after them.", "values": {"formation_energy_eV_per_atom": 0.086, "energy_above_hull_meV_per_atom": 93, "cohesive_energy_eV_per_atom": 3.11, "band_gap_eV": 0.0, "states_at_fermi_level_per_eV_per_atom": 0.36, "unenhanced_sommerfeld_coefficient_mJ_per_K2_per_mol_of_atoms": 0.85, "density_g_per_cm3": 7.72, "volume_Å3_per_atom": 21.9, "magnetic_order": "ferromagnetic", "kind_of_order_is_decided_in_this_method": false, "net_moment_μB_per_formula_unit": 0.58, "formation_energy_with_spin_orbit_eV_per_atom": 0.084, "band_gap_with_spin_orbit_eV": 0.0, "states_at_fermi_level_with_spin_orbit_per_eV_per_atom": 0.36, "dimensions_of_bonding": 3, "is_polar": false, "nearest_neighbours_Å": {"Co–Sn": 2.49, "Co–In": 2.68}, "neighbours": {"Co": "3 Sn (1 at 2.49 and 2 at 2.53 Å) and 4 In at 2.68 Å", "In": "2 Co at 2.68 Å, 5 In (1 at 2.92, 2 at 3.14 and 2 at 3.40 Å) and 3 Sn (1 at 3.19 and 2 at 3.40 Å)", "Sn": "3 Co (1 at 2.49 and 2 at 2.53 Å), 2 Sn at 3.14 Å and 6 In (2 at 3.19 and 4 at 3.40 Å)"}, "shortest_distances_of_other_pairs_Å": {"Co–Co": 3.14}, "lowest_mixture_of_other_formulas": [{"formula": "CoIn3", "space_group": "P4_2/mnm", "share_of_atoms": 0.667, "formation_energy_eV_per_atom": -0.011, "structure_is_from": "the Materials Project"}, {"formula": "Sn", "share_of_atoms": 0.25}, {"formula": "Co", "share_of_atoms": 0.083}], "energy_above_that_mixture_meV_per_atom": 93}, "structure": {"cell": {"a": 3.137, "b": 8.956, "c": 12.473}, "sites": [["Co", "4c", 0, 0.1632, 0.25], ["In", "8f", 0, 0.3784, 0.5781], ["Sn", "4c", 0, 0.8849, 0.25]], "relaxed_in": "r²SCAN", "before_relaxation": {"source": "a calculated one from the Alexandria database", "space_group": "Cmcm", "cell": {"a": 3.135, "b": 9.067, "c": 12.53}, "sites": [["Co", "4c", 0, 0.1659, 0.25], ["In", "8f", 0, 0.3755, 0.5758], ["Sn", "4c", 0, 0.8885, 0.25]]}}, "notes_on_the_results": {"notes": ["The formation energy is relative to ferromagnetic fcc Co (lower in r²SCAN than its usual form), tetragonal In and grey Sn.", "The magnetic order is undecided, since the lowest states are too close to rank with confidence."]}, "run_times": {"relaxation_and_ground_state": ["The learned potential PET-OMat, first guess at the structure, which DFT may not use (8 atoms): 13 s on 4 vCPUs (AMD EPYC).", "r²SCAN single point, 6 runs (8 atoms): from 9 s (324 k-points, light settings) to 20 s (324 k-points, spin-polarised, light settings) on 4 vCPUs (AMD EPYC), summing to 85 s.", "r²SCAN single point, 15 runs (spin-polarised): from 9 s (16 atoms, 162 k-points, light settings) to 91 s (32 atoms, 96 k-points, light settings) on 16 vCPUs, summing to 7.0 min.", "r²SCAN relaxation, 5 runs (spin-polarised): from 25 s (8 atoms, 576 k-points, 4 steps) to 91 s (16 atoms, 320 k-points, 5 steps) on 16 vCPUs, summing to 4.1 min.", "r²SCAN single point with band energies (8 atoms, 640 k-points, bands at 231 k-points, spin-polarised): 39 s on 16 vCPUs (AMD EPYC).", "r²SCAN single point with density of states (8 atoms, 180 k-points, 1,440-point k-mesh for the density of states, spin-polarised): 21 s on 16 vCPUs (AMD EPYC).", "r²SCAN+SOC single point with density of states (8 atoms, 180 k-points, 1,440-point k-mesh for the density of states): 46 s on 16 vCPUs (AMD EPYC).", "Together these used 3.5 vCPU-hours."]}}